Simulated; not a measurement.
{"formula": "Rb2MgZn3F12", "space_group": "R-3m", "property": "magnetocrystalline anisotropy and orbital moments", "method": {"name": "r²SCAN with spin–orbit coupling, by second variation with a local stand-in for r²SCAN's exchange–correlation kernel in the spins' response", "program": "dft", "known_error": "On 20 ferromagnetic metals in our tests, given their measured structures and orders, it had the measured easy direction for 15 and the anisotropy constant within a factor of two for 10, but another order can reverse its sign."}, "notes": ["These values belong to the calculated collinear order, which may well not be the real one, and another order would have others.", "The finest k-mesh has 1,400 points, with 149 empty bands and a smearing of 0.1 eV.", "An element's sites are numbered as they come in the structure.", "The remaining notes are on the crystal's structure and ground state.", "Without a U, r²SCAN can turn an insulating oxide or halide with moments into a metal.", "r²SCAN can give a metal moments that are too large, or that the real one lacks, and can choose the wrong order."], "values": {"anisotropy_constant_MJ_per_m3": null}, "structure": {"cell": {"a": 7.278, "c": 17.385}, "sites": [["Rb", "6c", 0, 0, 0.3724], ["Mg", "3a", 0, 0, 0], ["Zn", "9d", 0.5, 0, 0.5], ["F", "18h", 0.1306, 0.8694, 0.1893], ["F", "18h", 0.1329, 0.8671, 0.9405]], "relaxed_in": "r²SCAN", "starting_structure": "a calculated one from the Alexandria database"}, "ground_state": {"method": "r²SCAN", "program": "dft", "energy_above_hull_meV_per_atom": 14, "magnetic_order": "ferromagnetic"}, "notes_on_the_results": {"notes": ["None of the figures below is given as a value, since it is an oxide or a halide that comes out as a metal, which is often false and then spoils the anisotropy.", "Spin–orbit coupling is added to the collinear state by second variation. In r²SCAN the spin moments within atomic spheres are Zn 0.23, F1 0.12, F2 0.10 μB. The net spin moment gives μ₀M = 0.09 T.", "The easy axis comes out as c. Spins at right angles to it, along a, cost 0.0211 meV per magnetic atom more, so K = 0.0382 MJ/m³, to within about 0.0009 from the k-points and their smearing.", "Orbital moments within atomic spheres, in second variation, with the spins along c and then along a, and positive where parallel to the atom's spin: Zn 0.014 and 0.019 μB.", "The remaining notes are on the crystal's structure and ground state.", "The ground state's Fermi level lies about 0.5 eV below a gap of about 5.7 eV, with 2 holes between them for every 18 atoms."]}, "run_times": {"this_property": ["r²SCAN single point with force-theorem magnetic anisotropy, 2 runs (18 atoms, 175 k-points, spin-polarised): 22 s and 3.0 min (1,400-point k-mesh for the non-self-consistent bands) on 16 vCPUs.", "pymatgen, Ewald sums of magnetic dipoles: 1 s on 4 vCPUs (AMD EPYC).", "Together these used 54 vCPU-minutes."]}}